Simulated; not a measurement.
{"formula": "Cu2ZnGeSe4", "space_group": "I-42m", "property": "electric field gradients and quadrupole couplings", "method": {"name": "r²SCAN", "program": "dft", "known_error": "In our tests on 74 crystals, 83 quadrupole couplings of various elements lay typically 10% from the measured ones, and within 25% four times in five, though small ones can be far off."}, "notes": ["The gradients are for atoms at rest. Vzz is the tensor's principal value of largest size. A coupling is the size of eQVzz/h, for the isotope's tabulated quadrupole moment Q (Stone, IAEA, INDC(NDS)-0833, 2021).", "The remaining notes are on the crystal's structure and ground state.", "r²SCAN puts Cu's and Ag's filled d levels too high, so such a compound's gap is typically 0.6 to 1.1 eV too narrow, and can close."], "structure": {"cell": {"a": 5.578, "c": 11.192}, "sites": [["Cu", "4d", 0, 0.5, 0.25], ["Zn", "2a", 0, 0, 0], ["Ge", "2b", 0, 0, 0.5], ["Se", "8i", 0.245, 0.245, 0.3709]], "relaxed_in": "r²SCAN", "starting_structure": "a calculated one from the Materials Project"}, "values": {"sites": {"Cu": {"Vzz_1e21_V_per_m2": -1.43, "asymmetry": 0.0, "Vzz_axis": "along c", "isotope": "63Cu", "quadrupole_coupling_size_MHz": 7.59, "highest_NQR_line_MHz": 3.79}, "Zn": {"Vzz_1e21_V_per_m2": 1.55, "asymmetry": 0.0, "isotope": "67Zn", "quadrupole_coupling_size_MHz": 4.56, "highest_NQR_line_MHz": 1.37}, "Ge": {"Vzz_1e21_V_per_m2": 0.57, "asymmetry": 0.0, "isotope": "73Ge", "quadrupole_coupling_size_MHz": 2.7, "highest_NQR_line_MHz": 0.451}, "Se": {"Vzz_1e21_V_per_m2": 28.5, "asymmetry": 0.39}}}, "ground_state": {"method": "r²SCAN", "program": "dft", "energy_above_hull_meV_per_atom": 8, "magnetic_order": "none"}, "notes_on_the_results": {"notes": ["By Löwdin's projections, Cu's d orbitals hold 9.81 electrons, and dxy + dx²−y² − (dxz + dyz)/2 − dz² is −0.02, with z along the axis of Vzz. These counts move charge from anions to cations, so they compare only between sites with like neighbours, and to about 0.03 electron. A positive imbalance makes Vzz more positive, but uneven p orbitals, which aren't counted, often outweigh it."]}, "run_times": {"this_property": ["r²SCAN single point with electric field gradients (8 atoms, 2,304 k-points): 31 s on 16 vCPUs (AMD EPYC).", "r²SCAN single point with electric field gradients (8 atoms, 1,024 k-points): 54 s on 4 vCPUs (AMD EPYC).", "r²SCAN single point (8 atoms, 600 k-points): 18 s on 4 vCPUs (AMD EPYC).", "Together these used 13 vCPU-minutes."]}}